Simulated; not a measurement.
{"formula": "MgCoF4", "space_group": "I4_1md", "property": "electric field gradients and quadrupole couplings", "method": {"name": "r²SCAN+U (U = 2.3 eV on Co)", "program": "dft", "known_error": "In our tests on 74 crystals, none a known magnet or with a U, 83 quadrupole couplings lay typically 10% from the measured ones, but small ones can be far off, and in four salts with nearly degenerate d orbitals Fe's Mössbauer splittings were mostly 1.6 to 3 times too large."}, "notes": ["The gradients are for atoms at rest. Vzz is the tensor's principal value of largest size. A coupling is the size of eQVzz/h, for the isotope's tabulated quadrupole moment Q (Stone, IAEA, INDC(NDS)-0833, 2021). A site's number counts its element's sites in the structure's order.", "The gradients are those of the magnetic state, whose order, uneven filling of the orbitals or slight distortion can give a site a gradient or an asymmetry that the structure's symmetry forbids. Where it makes a site's atoms differ, the largest is given. An NQR line leaves out the hyperfine field of that order, which would split it.", "The remaining notes are on the crystal's structure and ground state.", "In our tests on five chlorides and bromides, the gap in r²SCAN with a U was up to 1.5 eV too narrow. We have tested no fluoride, whose gap may be several eV too narrow.", "r²SCAN+U can choose the wrong magnetic order, or give one to a crystal that really has none."], "caution": "The crystal's structure or ground state is in some doubt; see the notes after the results.", "structure": {"cell": {"a": 6.591, "c": 6.232}, "sites": [["Mg", "4a", 0, 0, 0], ["Co", "4a", 0, 0, 0.4971], ["F", "8b", 0, 0.1953, 0.7554], ["F", "8b", 0, 0.1979, 0.2411]], "relaxed_in": "r²SCAN+U (U = 2.3 eV on Co)", "starting_structure": "a calculated one from the Alexandria database"}, "values": {"sites": {"Mg": {"Vzz_1e21_V_per_m2": 0.57, "asymmetry": 0.64, "isotope": "25Mg", "quadrupole_coupling_size_MHz": 2.76, "highest_NQR_line_MHz": 0.774}, "Co": {"Vzz_1e21_V_per_m2": -9.79, "asymmetry": 0.02, "Vzz_axis": "along c", "isotope": "59Co", "quadrupole_coupling_size_MHz": 99.4, "highest_NQR_line_MHz": 21.3}, "F1": {"Vzz_1e21_V_per_m2": -6.18, "asymmetry": 0.78}, "F2": {"Vzz_1e21_V_per_m2": -5.57, "asymmetry": 0.51}}}, "ground_state": {"method": "r²SCAN+U", "program": "dft", "energy_above_hull_meV_per_atom": 2, "magnetic_order": "antiferromagnetic"}, "notes_on_the_results": {"notes": ["By Löwdin's projections, Co's d orbitals hold 7.18 electrons, and dxy + dx²−y² − (dxz + dyz)/2 − dz² is −0.33, with z along the axis of Vzz. These counts move charge from anions to cations, so they compare only between sites with like neighbours, and to about 0.03 electron. A positive imbalance makes Vzz more positive, but uneven p orbitals, which aren't counted, often outweigh it.", "The remaining notes are on the crystal's structure and ground state.", "The electrons with a U may settle in several states, and this is the lowest that a search found in this cell."]}, "run_times": {"this_property": ["r²SCAN+U single point with electric field gradients (12 atoms, 256 k-points, spin-polarised): 61 s on 4 vCPUs (AMD EPYC).", "r²SCAN+U single point (12 atoms, 256 k-points, spin-polarised): 68 s on 4 vCPUs (AMD EPYC).", "Together these used 8.6 vCPU-minutes."]}}